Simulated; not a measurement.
{"formula": "BaCaSn3", "space_group": "P4_2/mmc", "property": "relaxed structure and formation energy", "method": {"name": "r²SCAN", "program": "dft", "known_error": "On alloys and other crystals with few anions or none in our tests, it missed measured formation enthalpies by 0.05 eV per atom and volumes by 1.5% on average. Its competing phases and elements may have used any of our builds. Put on one zero, their energies agreed within 0.13 meV per atom in nine of ten, but about one magnetic run in fifty ended in another state."}, "notes": ["A learned potential took the relaxation's first steps, and DFT finished it. No distortion of lower symmetry was looked for, except any that an order of spins or orbitals brings, so the crystal may be unstable against one.", "The values with spin–orbit coupling rest on a further run, with no atom moved. All the others leave it out.", "The hull is built from a list of measured and predicted phases of these elements, in the same method. Most of those were relaxed by a learned potential and then loosely by DFT, which in a few left the potential's cell as it was.", "The states at the Fermi level are averaged over about 0.1 eV.", "A label such as Sn1 counts that element's sites, in the structure's order.", "The formation energy is relative to bcc Ba, fcc Ca and grey Sn.", "r²SCAN puts grey tin, the reference for Sn, about 0.1 eV per atom too far below white tin, the metal (against the real difference in Mehl et al., arXiv:2010.07168). So a metal's formation energy can be about 0.1 eV too high for each Sn atom, as our fit to measured intermetallics also finds, with a wide scatter. That changes its energy above the hull only where elemental Sn is a competing phase."], "values": {"formation_energy_eV_per_atom": -0.647, "energy_above_hull_meV_per_atom": 70, "cohesive_energy_eV_per_atom": 3.43, "band_gap_eV": 0.0, "states_at_fermi_level_per_eV_per_atom": 0.33, "unenhanced_sommerfeld_coefficient_mJ_per_K2_per_mol_of_atoms": 0.78, "density_g_per_cm3": 5.36, "volume_Å3_per_atom": 33.04, "magnetic_order": "none", "formation_energy_with_spin_orbit_eV_per_atom": -0.65, "band_gap_with_spin_orbit_eV": 0.0, "states_at_fermi_level_with_spin_orbit_per_eV_per_atom": 0.34, "dimensions_of_bonding": 3, "is_polar": false, "nearest_neighbours_Å": {"Sn–Sn": 2.82, "Ca–Sn": 3.17, "Ba–Sn": 3.75}, "neighbours": {"Ba": "12 Sn (8 at 3.75 and 4 at 4.21 Å) and 4 Ca at 4.21 Å", "Ca": "8 Sn (4 at 3.17 and 4 at 3.48 Å) and 4 Ba at 4.21 Å", "Sn1": "4 Sn at 3.17 Å, 4 Ca at 3.48 Å and 4 Ba at 4.21 Å", "Sn2": "3 Sn (1 at 2.82 and 2 at 3.17 Å), 2 Ca at 3.17 Å and 4 Ba at 3.75 Å"}, "lowest_mixture_of_other_formulas": [{"formula": "BaSn2", "space_group": "P-3m1", "share_of_atoms": 0.6, "formation_energy_eV_per_atom": -0.696, "structure_is_from": "the Materials Project"}, {"formula": "CaSn", "space_group": "Cmcm", "share_of_atoms": 0.4, "formation_energy_eV_per_atom": -0.75, "structure_is_from": "the Materials Project"}], "energy_above_that_mixture_meV_per_atom": 70}, "measured": ["Measured on BaCaSn3 (Cmce): volume 32.46 Å³/atom (293 K, diffraction)."], "structure": {"cell": {"a": 4.92, "c": 13.649}, "sites": [["Ba", "2e", 0, 0, 0.25], ["Ca", "2c", 0, 0.5, 0], ["Sn", "2d", 0, 0.5, 0.5], ["Sn", "4h", 0.5, 0.5, 0.1466]], "relaxed_in": "r²SCAN", "before_relaxation": {"source": "a calculated one from the Alexandria database", "space_group": "P4_2/mmc", "cell": {"a": 4.917, "c": 13.822}, "sites": [["Ba", "2e", 0, 0, 0.25], ["Ca", "2c", 0, 0.5, 0], ["Sn", "2d", 0, 0.5, 0.5], ["Sn", "4h", 0.5, 0.5, 0.1464]]}}, "notes_on_the_results": {"notes": ["Another structure of this formula, a measured one (COD 4308071) in space group Cmce, lies 58 meV per atom below the crystal. That structure has a formation energy of −0.705 eV per atom and 33.2 Å³ per atom, and is listed with 40 atoms in its primitive cell. On its own mesh of k-points, that structure's gap is zero in r²SCAN.", "No moments survive from a start with parallel spins."]}, "run_times": {"relaxation_and_ground_state": ["The learned potential PET-MAD, first guess at the structure, which DFT may not use (10 atoms): 18 s on 4 vCPUs (AMD EPYC).", "r²SCAN single point, 4 runs (10 atoms): from 8 s (100 k-points, light settings) to 22 s (294 k-points) on 4 vCPUs, summing to 64 s.", "r²SCAN relaxation, 2 runs (10 atoms, 4 steps): 10 s (294 k-points) and 11 s (128 k-points) on 16 vCPUs (AMD EPYC).", "r²SCAN single point with band energies (10 atoms, 128 k-points, bands at 85 k-points): 9 s on 16 vCPUs (AMD EPYC).", "r²SCAN single point with density of states (10 atoms, 72 k-points, 576-point k-mesh for the density of states): 24 s on 4 vCPUs (AMD EPYC).", "r²SCAN+SOC single point with density of states (10 atoms, 72 k-points, 576-point k-mesh for the density of states): 21 s on 16 vCPUs (AMD EPYC).", "Together these used 21 vCPU-minutes."]}}